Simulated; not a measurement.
{"formula": "ZnCr2GeO6", "space_group": "R3", "property": "magnetic ground state among collinear orders", "method": {"name": "r²SCAN+U (U = 1 eV on Cr)", "program": "dft", "known_error": "On oxides and halides with a U in our tests, it told rightly whether a magnet has a net moment or is an antiferromagnet in 158 of 184, missed measured ordered moments by 0.3 μB on average, and gave an order to 10 of 11 that really have none. Its competing phases and elements may have used one too. Put on one zero, their energies agreed within 0.13 meV per atom in nine of ten, but about one magnetic run in fifty ended in another state."}, "notes": ["The moments are spins alone, and a site's is that within a sphere whose radius is about 0.4 of its atom's shortest bond.", "A label such as Cr1 counts that element's sites, in the structure's order.", "In our tests on oxides, the gap in r²SCAN with a U missed measured ones by 0.5 eV on average, and was about as often too wide as too narrow."], "caution": "Some of these results are doubtful; see the notes after them.", "structure": {"cell": {"a": 5.007, "c": 13.548}, "sites": [["Zn", "3a", 0, 0, 0], ["Cr", "3a", 0, 0, 0.2141], ["Cr", "3a", 0, 0, 0.7197], ["Ge", "3a", 0, 0, 0.519], ["O", "9b", 0.0085, 0.3534, 0.791], ["O", "9b", 0.0512, 0.6827, 0.2836]], "relaxed_in": "r²SCAN+U (U = 1 eV on Cr)", "starting_structure": "a calculated one from the Alexandria database"}, "values": {"magnetic_order": "ferromagnetic", "kind_of_order_is_decided_in_this_method": true, "net_moment_μB_per_formula_unit": 6.0, "magnetisation_T": 0.71, "site_moments_μB": {"Cr1": 2.44, "Cr2": 2.49}, "list_of_orders": [{"order": "parallel spins", "energy_meV_per_magnetic_atom": 0}, {"order": "spins opposed in 1/6 of the Cr1–Cr2 pairs at 3.62 Å and 1/6 at 3.71 Å", "energy_meV_per_magnetic_atom": 1.8}, {"order": "spins opposed in 1/3 of the Cr1–Cr2 pairs at 3.62 Å and 1/3 at 3.71 Å", "energy_meV_per_magnetic_atom": 3.6}, {"order": "spins opposed in 2/3 of the Cr1–Cr2 pairs at 3.62 Å and 1/3 at 3.71 Å", "energy_meV_per_magnetic_atom": 6.6}, {"order": "spins opposed in all of the Cr1–Cr2 pairs at 3.62 Å and none at 3.71 Å", "energy_meV_per_magnetic_atom": 6.6}]}, "ground_state": {"method": "r²SCAN+U", "program": "dft", "energy_above_hull_meV_per_atom": 66}, "notes_on_the_results": {"notes": ["By their coarse meshes of k-points, the list's energies can be several meV off.", "This is the lowest state found from ten collinear starts. The list's distances and energies, per Cr, are from rougher runs with fewer k-points, on the structure relaxed from parallel spins. With the two compared states relaxed and with the full k-points, the best other state of short period (spins opposed in 1/3 of the pairs at 3.62 Å and 1/3 at 3.71 Å) lies 3.2 meV per Cr higher. An order that turns over less often, as with two layers up and two down, or unevenly, as with one spin in four, lies closer to parallel spins, at +1.8 meV per Cr with the full k-points, but isn't counted as the best other state. The list leaves out further states, from +7.1 up."]}}